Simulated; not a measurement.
{"formula": "CuPtCl5", "space_group": "C2/c", "property": "magnetic ground state among collinear orders", "method": {"name": "r²SCAN+rVV10", "program": "dft", "known_error": "On oxides and halides that come out as metals without a U in our tests, it told rightly whether a magnet has a net moment or is an antiferromagnet in 25 of 44, and gave moments to 32 of 38 that have no magnetic order. Its competing phases and elements may have used any of our builds. Put on one zero, their energies agreed within 0.13 meV per atom in nine of ten, but about one magnetic run in fifty ended in another state."}, "notes": ["The moments are spins alone, and a site's is that within a sphere whose radius is about 0.4 of its atom's shortest bond.", "The values with spin–orbit coupling rest on a further run, with no atom moved and the spins started along c. All the others leave it out.", "r²SCAN binds monovalent Cu in halides too weakly against divalent Cu and the metal, by 0.3 to 0.5 eV for each Cu atom in our tests against measurement. So it makes the real CuCl, CuBr and CuI unstable, and halides with less Cu too stable.", "Without a U, r²SCAN+rVV10 can turn an insulating oxide or halide with moments into a metal.", "r²SCAN+rVV10 can give a metal moments that are too large, or that the real one lacks, and can choose the wrong order."], "caution": "Some of these results are doubtful; see the notes after them.", "structure": {"cell": {"a": 8.915, "b": 8.853, "c": 9.324, "beta": 119.09}, "sites": [["Cu", "4e", 0, 0.3692, 0.25], ["Pt", "4a", 0, 0, 0], ["Cl", "4e", 0, 0.926, 0.25], ["Cl", "8f", 0.0494, 0.2569, 0.4831], ["Cl", "8f", 0.2065, 0.4468, 0.8552]], "relaxed_in": "r²SCAN+rVV10", "starting_structure": "a calculated one from the Alexandria database"}, "values": {"magnetic_order": "ferromagnetic", "kind_of_order_is_decided_in_this_method": false, "net_moment_μB_per_formula_unit": 0.4, "magnetisation_T": 0.029, "site_moments_μB": {"Cu": 0.24}, "spin_polarisation_at_fermi_level_percent": -72, "with_spin_orbit": {"sizes_of_spin_moments_μB": {"Cu": 0.23}, "net_spin_moment_μB_per_formula_unit": 0.39}, "without_it_on_the_same_k_points": {"sizes_of_spin_moments_μB": {"Cu": 0.25}, "net_spin_moment_μB_per_formula_unit": 0.5}, "list_of_orders": [{"order": "parallel spins", "energy_meV_per_magnetic_atom": 0}, {"order": "spins opposed in all of the Cu–Cu pairs at 5.08 Å and none at 5.21 Å", "energy_meV_per_magnetic_atom": 1.9}, {"order": "spins opposed in none of the Cu–Cu pairs at 5.08 Å and half at 5.21 Å", "energy_meV_per_magnetic_atom": 4.0}, {"order": "spins opposed in all of the Cu–Cu pairs at 5.08 Å and all at 5.21 Å", "energy_meV_per_magnetic_atom": 5.7}]}, "ground_state": {"method": "r²SCAN+rVV10", "program": "dft", "energy_above_hull_meV_per_atom": 67}, "notes_on_the_results": {"notes": ["By their coarse meshes of k-points, the list's energies can be several meV off.", "The polarisation is averaged over about 0.1 eV, and is negative since it favours the minority spin.", "The magnetic order is undecided, since the lowest states are too close to rank with confidence. One of them has opposed spins and no net moment, and the values are for another.", "This is the lowest state, but for one that is told of below, found from 13 collinear starts. The list's distances and energies, per Cu, are from rougher runs with fewer k-points, on the structure relaxed from parallel spins. With the full k-points, and relaxed only where that promised a gain, the best other state lies 2.8 meV per Cu higher. The list leaves out further states, from +5.7 up. One rougher run, whose opposed spins are slight within the atomic spheres, ended 7.0 meV per Cu below parallel spins, and isn't counted among the other states."]}}